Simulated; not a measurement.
{"formula": "Na2AgU2Se6", "space_group": "C2/m", "property": "effective masses", "method": {"name": "r²SCAN+rVV10 without spin–orbit coupling or phonons, as the bare bands' conductivity masses, averaged over each edge's carriers at 300 K", "program": "The DFT code and BoltzTraP2 26.3.1", "known_error": "We have no test on magnets or on f bands, whose masses depend strongly on the functional."}, "notes": ["A carrier's mass is the harmonic mean over directions.", "The distance to the next band is the least at one k-point, among the states within 0.1 eV of the edge.", "The moments are held in their order, which a real crystal may have lost at 300 K. Another order, even of nearly the same energy, can halve or double a heavy mass.", "Values are capped at 50 mₑ. A heavier mass is only rough, and the interpolation's noise can make it far too light.", "In reality an actinide's 5f bands are much changed by spin–orbit coupling and by correlation, which are left out, so the figures for any edge that is made of them are only a rough guide.", "The remaining notes are on the crystal's structure and ground state.", "A partly filled 5f shell has several states in r²SCAN, and a calculation can end in one that is up to 0.1 eV per atom above the lowest, with another gap and another ranking of the magnetic orders.", "The ground state's moments on uranium are the spins alone, without the orbital moments that spin–orbit coupling brings. The real moments on uranium, and their order, may be quite different, or they may vanish.", "r²SCAN puts the filled 5f levels of uranium too high and the empty ones too low, so the real gap may be much wider than r²SCAN's.", "The ground state's band edges weren't searched for again with spin–orbit coupling, so its gap with that may be too wide. The ground state's two gaps alone don't show whether spin–orbit coupling has inverted the bands.", "r²SCAN+rVV10 can choose the wrong magnetic order, or give one to a crystal that really has none."], "caution": "Some of these results are doubtful; see the notes after them.", "values": {"electron_mass_mₑ": 2.9, "electron_masses_by_direction_mₑ": {"along b": 1.4, "along a": 3.4, "normal to the ab plane": "over 50"}, "electron_density_of_states_mass_mₑ": 3.2, "effective_density_of_conduction_states_at_300_K_per_cm3": 1.5e+20, "distance_to_the_next_conduction_band_of_its_spin_eV": 0.02, "hole_mass_mₑ": 1.4, "hole_masses_by_direction_mₑ": {"along b": 0.54, "along a": 3.7, "normal to the ab plane": "over 50"}, "hole_density_of_states_mass_mₑ": 2.3, "effective_density_of_valence_states_at_300_K_per_cm3": 8.7e+19, "distance_to_the_next_valence_band_of_its_spin_eV": 0.57}, "structure": {"cell": {"a": 6.975, "b": 12.393, "c": 7.173, "beta": 107.87}, "sites": [["Na", "4g", 0, 0.1576, 0], ["Ag", "2c", 0, 0, 0.5], ["U", "4h", 0, 0.3359, 0.5], ["Se", "4i", 0.2716, 0, 0.27], ["Se", "8j", 0.2484, 0.1765, 0.732]], "relaxed_in": "r²SCAN+rVV10", "starting_structure": "a calculated one from the Alexandria database"}, "ground_state": {"method": "r²SCAN+rVV10", "program": "dft", "energy_above_hull_meV_per_atom": 23, "magnetic_order": "antiferromagnetic", "kind_of_order_is_decided_in_this_method": false}, "notes_on_the_results": {"notes": ["Electrons: 1.36 mₑ along b, 3.44 along a and 1700 normal to the ab plane, with a harmonic mean of 2.92. Their density-of-states mass, with all bands and valleys, is 3.25 mₑ. At the edge's own wavevector, the next band of its spin lies 0.10 eV higher. Among the states within 0.1 eV of the edge, that vertical distance falls to about 0.02 eV.", "Holes: 0.54 mₑ along b, 3.67 along a and 4500 normal to the ab plane, with a harmonic mean of 1.42. Their density-of-states mass, with all bands and valleys, is 2.30 mₑ. At the edge's own wavevector, the next band of its spin lies 0.68 eV lower. Among the states within 0.1 eV of the edge, that vertical distance falls to about 0.57 eV.", "The gap of these bands, 0.17 eV, is well under HSE06's, 0.52, so their edges may be other states than the real ones, or have other shapes.", "The magnetic cell is twice as large as the crystal's primitive cell. That folds the bands, so the next band can be the same one, brought from another wavevector.", "The remaining notes are on the crystal's structure and ground state.", "The magnetic order is undecided, since the lowest states are too close to rank with confidence."]}, "run_times": {"this_property": ["r²SCAN+rVV10 single point with band energies, 5 runs (22 atoms, 96 k-points, spin-polarised): from 1.7 min (bands at 34 k-points) to 6.8 min (bands at 320 k-points) on 16 vCPUs (AMD EPYC), summing to 25 min.", "BoltzTraP2, band interpolation and Boltzmann transport (22 atoms, 8 bands, 450 irreducible k-points): 4 s on 4 vCPUs (Intel Xeon).", "Together these used 6.7 vCPU-hours."]}}